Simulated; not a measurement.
{"formula": "BaAg2GeSe3S", "space_group": "P1", "property": "effective masses", "method": {"name": "r²SCAN+rVV10 without spin–orbit coupling or phonons, as the bare bands' conductivity masses, averaged over each edge's carriers at 300 K", "program": "The DFT code and BoltzTraP2 26.3.1"}, "notes": ["A carrier's mass is the harmonic mean over directions.", "The distance to the next band is the least at one k-point, among the states within 0.1 eV of the edge.", "Coordinates of k are in the reciprocal axes of the conventional cell.", "The remaining notes are on the crystal's structure and ground state.", "r²SCAN+rVV10 puts Cu's and Ag's filled d levels too high, so such a compound's gap is typically 0.6 to 1.1 eV too narrow, and can close."], "caution": "Some of these results are doubtful; see the notes after them.", "values": {"electron_mass_mₑ": 0.43, "electron_masses_by_direction_mₑ": {"at 11° from [110]": 0.39, "at 12° from [101]": 0.42, "at 14° from [1−1−1]": 0.51}, "electron_density_of_states_mass_mₑ": 0.49, "effective_density_of_conduction_states_at_300_K_per_cm3": 8.5e+18, "conduction_bottom_at": "zone-boundary point k = (0.5, 0.5, −0.5)", "distance_to_the_next_conduction_band_eV": 1.59, "hole_mass_mₑ": 0.41, "hole_masses_by_direction_mₑ": {"at 12° from the normal to the ab plane": 0.33, "at 14° from [1−10]": 0.36, "at 9° from [110]": 0.67}, "hole_density_of_states_mass_mₑ": 0.42, "effective_density_of_valence_states_at_300_K_per_cm3": 6.7e+18, "valence_top_at": "zone-boundary point k = (0.5, 0.5, −0.5)", "distance_to_the_next_valence_band_eV": 1.59}, "structure": {"cell": {"a": 6.412, "b": 6.456, "c": 6.472, "alpha": 112.32, "beta": 114.46, "gamma": 101.35}, "sites": [["Ag", "1a", 0, 0, 0], ["Ag", "1a", 0.3587, 0.3601, 0.9683], ["Ba", "1a", 0.1812, 0.6716, 0.4926], ["Ge", "1a", 0.6652, 0.178, 0.4909], ["Se", "1a", 0.0225, 0.5324, 0.8766], ["Se", "1a", 0.6435, 0.1465, 0.1062], ["Se", "1a", 0.7098, 0.8253, 0.4944], ["S", "1a", 0.3199, 0.1973, 0.4829]], "relaxed_in": "r²SCAN+rVV10", "starting_structure": "a calculated one from the Open Quantum Materials Database"}, "ground_state": {"method": "r²SCAN+rVV10", "program": "dft", "energy_above_hull_meV_per_atom": 3, "magnetic_order": "none"}, "notes_on_the_results": {"notes": ["The gap of these bands, 0.57 eV, is well under HSE06's with spin–orbit coupling, 1.13, so their edges may be other states than the real ones, or have other shapes."], "on_the_method": {"known_error": "These bands' gap is far from HSE06's, which our tests don't cover, and a light band's mass can then be off by a factor of two or more."}}, "run_times": {"this_property": ["r²SCAN+rVV10 single point with band energies, 5 runs (8 atoms, 5×5×5 k-mesh): from 18 s (bands at 148 k-points) to 30 s (bands at 261 k-points) on 16 vCPUs (AMD EPYC), summing to 2.0 min.", "BoltzTraP2, band interpolation and Boltzmann transport (8 atoms, 2 bands, 654 irreducible k-points): 9 s on 4 vCPUs (Intel Xeon).", "Together these used 32 vCPU-minutes."]}}